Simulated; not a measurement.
{"formula": "Sr2Ga2Al", "space_group": "C2/m", "property": "electric field gradients and quadrupole couplings", "method": {"name": "r²SCAN", "program": "dft", "known_error": "In our tests on 74 crystals, 83 quadrupole couplings of various elements lay typically 10% from the measured ones, and within 25% four times in five, though small ones can be far off."}, "notes": ["The gradients are for atoms at rest. Vzz is the tensor's principal value of largest size. A coupling is the size of eQVzz/h, for the isotope's tabulated quadrupole moment Q (Stone, IAEA, INDC(NDS)-0833, 2021). A site's number counts its element's sites in the structure's order."], "caution": "Some of these results are doubtful; see the notes after them.", "values": {"sites": {"Sr1": {"Vzz_1e21_V_per_m2": 4.2, "asymmetry": 0.01, "isotope": "87Sr", "quadrupole_coupling_size_MHz": 30.9, "highest_NQR_line_MHz": 5.16}, "Sr2": {"Vzz_1e21_V_per_m2": 1.59, "asymmetry": 0.67, "isotope": "87Sr", "quadrupole_coupling_size_MHz": 11.7, "highest_NQR_line_MHz": 1.88}, "Ga1": {"Vzz_1e21_V_per_m2": 4.94, "asymmetry": 0.06, "isotope": "69Ga", "quadrupole_coupling_size_MHz": 20.4, "highest_NQR_line_MHz": 10.2}, "Ga2": {"Vzz_1e21_V_per_m2": -2.58, "asymmetry": 0.42, "isotope": "69Ga", "quadrupole_coupling_size_MHz": 10.7, "highest_NQR_line_MHz": 5.49}, "Al": {"Vzz_1e21_V_per_m2": 0.53, "asymmetry": 0.79, "Vzz_axis": "along c", "isotope": "27Al", "quadrupole_coupling_size_MHz": 1.87, "highest_NQR_line_MHz": 0.511}}}, "structure": {"cell": {"a": 11.556, "b": 4.627, "c": 11.465, "beta": 118.99}, "sites": [["Sr", "4i", 0.0043, 0, 0.3314], ["Sr", "4i", 0.1908, 0, 0.1085], ["Ga", "4i", 0.3546, 0, 0.447], ["Ga", "4i", 0.4904, 0, 0.1143], ["Al", "4i", 0.2821, 0, 0.6461]], "relaxed_in": "r²SCAN", "starting_structure": "a calculated one from the Alexandria database"}, "ground_state": {"method": "r²SCAN", "program": "dft", "energy_above_hull_meV_per_atom": 26, "magnetic_order": "none"}, "notes_on_the_results": {"notes": ["By Löwdin's projections, Al's p orbital along the axis of Vzz holds 0.68 electrons, and the two across it 0.71 each on average. These counts move charge from anions to cations, so they compare only between sites with like neighbours, and to about 0.03 electron. In our tests an imbalance of under 0.2 electron followed the gradient poorly.", "At Sr1, Sr2, Ga1 and Ga2, a coarser mesh of k-points may change the gradient by up to a quarter, or by 0.04 × 10²¹ V/m² where it is small."]}, "run_times": {"this_property": ["r²SCAN single point with electric field gradients, 2 runs (10 atoms): 18 s (810 k-points) and 41 s (1,512 k-points) on 16 vCPUs (AMD EPYC).", "r²SCAN single point (10 atoms, 450 k-points): 17 s on 16 vCPUs (AMD EPYC).", "Together these used 20 vCPU-minutes."]}}